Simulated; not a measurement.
{"formula": "Ce3Ti2N6", "space_group": "I4/mmm", "property": "refractive index and optical absorption", "method": {"name": "r²SCAN by independent particles, moved to HSE06's gap, without excitons, local fields, phonons or spin–orbit coupling", "program": "dft", "known_error": "We have no test on magnets, and in our tests on 54 other crystals with direct gaps over 1.2 eV, it missed the refractive index measured below the gap by 3% on average."}, "notes": ["Spin–orbit coupling, which is left out, splits a partly filled f shell, and may change the gap and this spectrum markedly.", "The onsets share the error of HSE06's gap. We have no test on such magnets, and in our tests on 44 magnetic insulators of 3d metals HSE06 missed the measured gap by 0.7 eV on average.", "The remaining notes are on the crystal's structure and ground state.", "r²SCAN leaves the 4f electron of trivalent Ce at the Fermi level, which can make an insulator a metal. A partly filled 4f shell has several states in r²SCAN, and a calculation can end in one that is up to 0.1 eV per atom above the lowest.", "Beside the open 4f shell of trivalent Ce, Eu or Yb, the gap in r²SCAN usually opens at the 4f levels, and was 4 to 8 times too narrow in our tests on five oxides.", "r²SCAN can choose the wrong magnetic order, or give one to a crystal that really has none."], "caution": "Some of these results are doubtful; see the notes after them.", "structure": {"cell": {"a": 3.921, "c": 19.418}, "sites": [["Ce", "2a", 0, 0, 0], ["Ce", "4e", 0, 0, 0.1802], ["Ti", "4e", 0, 0, 0.4005], ["N", "4e", 0, 0, 0.3021], ["N", "8g", 0, 0.5, 0.0787]], "relaxed_in": "r²SCAN", "starting_structure": "a calculated one, made by putting other elements into a structure from the Materials Project or the Crystallography Open Database and relaxing it with the learned potential PET-OMat"}, "values": {"refractive_index_at_long_wavelengths": 3.4, "electronic_permittivity": 11.6, "refractive_index_at_589_nm": 3.28, "refractive_index_at_589_nm_by_polarisation": {"across c": 3.34, "along c": 3.16}, "birefringence_at_long_wavelengths": 0.041, "birefringence_at_589_nm": 0.175, "abbe_number": null, "onset_of_direct_absorption_at_1_per_μm_eV": 1.28, "onset_above_band_gap_eV": 0.0, "onset_of_direct_absorption_at_10_per_μm_eV": 1.38, "direct_absorption_at_589_nm_per_μm": 3.4, "efficiency_of_an_ideal_solar_cell_0.5_μm_thick_by_direct_absorption_percent": 32.8}, "ground_state": {"method": "r²SCAN", "program": "dft", "energy_above_hull_meV_per_atom": 0, "magnetic_order": "antiferromagnetic"}, "notes_on_the_results": {"notes": ["Every transition is moved up by 0.96 eV, which makes the least direct gap 1.28 eV, as in HSE06. That is also its band gap.", "The transition across r²SCAN's least direct gap is forbidden or nearly so: its Kane energy 2|p|²/m is under 0.01 eV. No transition at that point up to 3.0 eV higher has a mean Kane energy of 1 eV. But absorption is strong just above that gap, so the transition across the least direct gap doesn't describe the edge.", "The polarisations' onsets lie close together: their spread, from where one reaches 1 per μm to where all do, is 0.01 eV.", "Up to 8 eV, the mean ε₂, smoothed by 0.1 eV, has peaks of 9.4 at 1.5 eV, 10 at 3.2 eV and 10 at 4.8 eV.", "Light of 589 nm lies above the direct gap, so the index there is the real part of a complex one, which we haven't tested and which can change fast with the wavelength. The mean index rises by 0.8122 from 656 to 486 nm, for an Abbe number of 2.8, which doesn't count, since the crystal absorbs at or near those wavelengths.", "Sunlight (AM1.5G) offers 36.2 mA/cm² above the band gap of 1.28 eV, of which a film 500 nm thick on a mirror, with no reflection at its front, absorbs 36.1. With only the radiative loss of a perfect absorber with that gap, a film's efficiency would be 32.8%. That is as uncertain as the absorption near the edge.", "The shift exceeds the gap that it corrects, so the strength of the absorption near the edge is uncertain. Where that absorption is strong, the index is uncertain too, even at long wavelengths. In a magnet one shift for all transitions is crude, and those within an ion's own shell, which colour many such crystals, are missing. r²SCAN misplaces the f levels of Ce, so the transitions from or to them are unreliable."]}, "run_times": {"this_property": ["HSE06 single point with band energies (22 atoms, 36 k-points, bands at 4 k-points, spin-polarised): 4.2 min on 16 vCPUs (AMD EPYC).", "r²SCAN single point with independent-particle optics, 2 runs (22 atoms, 392 k-points, spin-polarised): 37 s (1 k-point for the optics, 118 empty bands) and 35 min (157 empty bands, k·p interpolation between the k-points) on 16 vCPUs.", "Together these used 11 vCPU-hours."]}}